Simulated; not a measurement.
{"series": "Si on Bi's site in different crystals", "what_changes": "the host, in order of its band gap", "about": "These values are gathered from the members' own records, and the series may have further members that aren't given here. A pair of members is compared in the methods that have both. The methods disagree on it if two put it in opposite orders, each by more than any stated margin, and it's otherwise too close to tell if one is within that margin. Signs are counted likewise. A percentage is null where the mean size is within the margin. Agreement between methods doesn't show that they're right.", "quantities": [{"quantity": "the donor level, at which it stops being positive, in eV below the conduction-band bottom", "methods_and_checks": ["Each member is one guest atom in a supercell at one k-point, corrected for the cell's size, and usually by a larger cell in r²SCAN, which in narrow gaps has four. With VASP its structures were searched for in PBEsol and relaxed in r²SCAN, with rVV10 where that is named. The hybrids HSE06 and DD-RSH-CAM, in our DFT code, start mainly from those and from each other's, and r²SCAN's levels are set against HSE06's band edges, so the three aren't independent. Spin–orbit coupling is left out. Where an element has several sites, members may be on different ones. A value that isn't settled is left out, and the members' own records have further doubts. On 104 measured levels r²SCAN was 14% of the gap off on average, which passed our mark. It missed on 3d metals on a site and in Ge. On 105 measured levels HSE06 was 13% of the gap off on average, which passed our mark. It missed on 3d metals on a site, on interstitials and in Ge. On 98 measured levels DD-RSH-CAM was 16% of the gap off on average, which passed our mark. It missed on 3d metals on a site, on interstitials, in Ge, on single acceptors, on interstitial hydrogen and on 3d metals. The tests of the method as it's run here weren't blind: the calculation, and our rules for which values count, were refined after results on those cases had been seen, though nothing was fitted to them. In earlier blind tests against measurement, all three passed our mark on hydrogen and missed it on single donors, and r²SCAN passed it on 3d metals and missed it on single acceptors. A level in the gap is never negative, so the tally of signs says nothing here."], "members": [{"member": "BiSbTe3 (P2/m)", "note": "It is (+1/−1) in r²SCAN+rVV10 and HSE06. None was found in DD-RSH-CAM.", "r²SCAN+rVV10": 0.54, "HSE06": 0.48}, {"member": "Bi2Se3 (R-3m)", "note": "A hydrogen-like model gives it in each method.", "r²SCAN+rVV10": 0.0, "HSE06": 0.0, "DD-RSH-CAM": 0.0}, {"member": "Bi2Te3 (R-3m)", "note": "It is (+1/−1) in each method.", "r²SCAN+rVV10": 0.52, "HSE06": 0.47, "DD-RSH-CAM": 0.48}, {"member": "SrBi2Ta2O9 (Cmc2_1)", "note": "A hydrogen-like model gives it in each method.", "r²SCAN": 0.0, "HSE06": 0.0, "DD-RSH-CAM": 0.0}], "agreement": {"margin": 0.05, "all methods": {"on_each_member's_sign": {"agree": 2, "disagree": 0, "too_close_to_tell": 2}, "on_each_pair's_order": {"agree": 3, "disagree": 0, "too_close_to_tell": 2}}, "r²SCAN+rVV10 against HSE06": {"on_each_member's_sign": {"agree": 2, "disagree": 0, "too_close_to_tell": 1}, "on_each_pair's_order": {"agree": 2, "disagree": 0, "too_close_to_tell": 1}, "mean_difference": 0.0367, "mean_absolute_difference_as_percent_of_the_mean_size": 11.6, "mean_absolute_difference_in_changes_between_members_as_percent_of_their_mean_size": 12.5}, "DD-RSH-CAM against HSE06": {"on_each_member's_sign": {"agree": 1, "disagree": 0, "too_close_to_tell": 2}, "on_each_pair's_order": {"agree": 2, "disagree": 0, "too_close_to_tell": 1}, "mean_difference": 0.00333, "mean_absolute_difference_as_percent_of_the_mean_size": 2.1, "mean_absolute_difference_in_changes_between_members_as_percent_of_their_mean_size": 2.1}}}, {"quantity": "the acceptor level, at which it turns negative, in eV above the valence-band top", "methods_and_checks": ["Each member is one guest atom in a supercell at one k-point, corrected for the cell's size, and usually by a larger cell in r²SCAN, which in narrow gaps has four. With VASP its structures were searched for in PBEsol and relaxed in r²SCAN, with rVV10 where that is named. The hybrids HSE06 and DD-RSH-CAM, in our DFT code, start mainly from those and from each other's, and r²SCAN's levels are set against HSE06's band edges, so the three aren't independent. Spin–orbit coupling is left out. Where an element has several sites, members may be on different ones. A value that isn't settled is left out, and the members' own records have further doubts. On 104 measured levels r²SCAN was 14% of the gap off on average, which passed our mark. It missed on 3d metals on a site and in Ge. On 105 measured levels HSE06 was 13% of the gap off on average, which passed our mark. It missed on 3d metals on a site, on interstitials and in Ge. On 98 measured levels DD-RSH-CAM was 16% of the gap off on average, which passed our mark. It missed on 3d metals on a site, on interstitials, in Ge, on single acceptors, on interstitial hydrogen and on 3d metals. The tests of the method as it's run here weren't blind: the calculation, and our rules for which values count, were refined after results on those cases had been seen, though nothing was fitted to them. In earlier blind tests against measurement, all three passed our mark on hydrogen and missed it on single donors, and r²SCAN passed it on 3d metals and missed it on single acceptors. A level in the gap is never negative, so the tally of signs says nothing here."], "members": [{"member": "BiSbTe3 (P2/m)", "note": "It is (+1/−1) in r²SCAN+rVV10 and HSE06. A hydrogen-like model gives it in DD-RSH-CAM.", "r²SCAN+rVV10": 0.07, "HSE06": 0.15, "DD-RSH-CAM": 0.0}, {"member": "Bi2Se3 (R-3m)", "note": "None was found in each method."}, {"member": "Bi2Te3 (R-3m)", "note": "It is (+1/−1) in each method.", "r²SCAN+rVV10": 0.33, "HSE06": 0.39, "DD-RSH-CAM": 0.22}, {"member": "SrBi2Ta2O9 (Cmc2_1)", "note": "None was found in each method."}], "agreement": {"margin": 0.05, "all methods": {"on_each_member's_sign": {"agree": 1, "disagree": 0, "too_close_to_tell": 1}, "on_each_pair's_order": {"agree": 1, "disagree": 0}}, "HSE06 against r²SCAN+rVV10": {"on_each_member's_sign": {"agree": 2, "disagree": 0}, "on_each_pair's_order": {"agree": 1, "disagree": 0}, "mean_difference": 0.07, "mean_absolute_difference_as_percent_of_the_mean_size": 35.0, "mean_absolute_difference_in_changes_between_members_as_percent_of_their_mean_size": 7.7}, "DD-RSH-CAM against r²SCAN+rVV10": {"on_each_member's_sign": {"agree": 1, "disagree": 0, "too_close_to_tell": 1}, "on_each_pair's_order": {"agree": 1, "disagree": 0}, "mean_difference": -0.09, "mean_absolute_difference_as_percent_of_the_mean_size": 45.0, "mean_absolute_difference_in_changes_between_members_as_percent_of_their_mean_size": 15.4}}}, {"quantity": "formation energy from the elements at 0 K, with the Fermi level in mid-gap, in eV", "methods_and_checks": ["The guest comes from its element at 0 K, and any atom that it replaces returns to its own, so no compound limits their chemical potentials. The Fermi level is in the middle of HSE06's gap, and each method has its own lowest charge there. The elements have r²SCAN's structures and magnetic orders in each method, but for weak moments and moves worth under 0.05 eV, and any change that r²SCAN found in a larger supercell is added in each. Unless it's noted otherwise, the r²SCAN and rev-vdW-DF2 values are VASP's, shifted by our DFT code's difference from it on single points in r²SCAN. The HSE06 value comes from the same code and supercells as its levels, with no dispersion forces. The rev-vdW-DF2 value comes from single points in VASP on r²SCAN's structures and spins, at each charge within 0.5 eV of the lowest in r²SCAN. HSE06's and rev-vdW-DF2's formation energies haven't been checked against measurements."], "members": [{"member": "BiSbTe3 (P2/m)", "r²SCAN+rVV10": 1.1, "HSE06": 1.02, "rev-vdW-DF2": 0.86}, {"member": "Bi2Se3 (R-3m)", "r²SCAN+rVV10": 0.65, "HSE06": 0.34, "rev-vdW-DF2": 0.68}, {"member": "Bi2Te3 (R-3m)", "r²SCAN+rVV10": 1.3, "HSE06": 1.23, "rev-vdW-DF2": 1.08}, {"member": "SrBi2Ta2O9 (Cmc2_1)", "r²SCAN": -3.48, "HSE06": -3.91, "rev-vdW-DF2": -2.88}], "agreement": {"margin": 0.1, "all methods": {"on_each_member's_sign": {"agree": 4, "disagree": 0}, "on_each_pair's_order": {"agree": 6, "disagree": 0}}, "rev-vdW-DF2 against HSE06": {"on_each_member's_sign": {"agree": 4, "disagree": 0}, "on_each_pair's_order": {"agree": 6, "disagree": 0}, "mean_difference": 0.265, "mean_absolute_difference_as_percent_of_the_mean_size": 25.8, "mean_absolute_difference_in_changes_between_members_as_percent_of_their_mean_size": 25.2}, "r²SCAN+rVV10 against HSE06": {"on_each_member's_sign": {"agree": 3, "disagree": 0}, "on_each_pair's_order": {"agree": 3, "disagree": 0}, "mean_difference": 0.153, "mean_absolute_difference_as_percent_of_the_mean_size": 17.8, "mean_absolute_difference_in_changes_between_members_as_percent_of_their_mean_size": 27.0}}}]}